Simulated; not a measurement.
{"formula": "NaSrTaS4", "space_group": "P2_1/m", "property": "band gap", "method": {"name": "HSE06, without phonons or spin–orbit coupling, but for the values that name the coupling", "program": "dft", "known_error": "In our tests on 150 semiconductors to which it gave 1 to 4 eV, HSE06 missed the measured gap by 0.3 eV on average, and was up to about 1 eV too narrow in ionic ones."}, "notes": ["HSE06's band edges were sought on its k-mesh, at points where the ground state's bands lie at or near their edges, and where its own levels pointed to a narrower gap. So a place that symmetry doesn't fix is usually taken from those bands, and is only rough.", "The change that spin–orbit coupling makes to the gap is from HSE06 made self-consistent with it.", "Coordinates of k are in the reciprocal axes of the conventional cell."], "values": {"band_gap_eV": 3.17, "gap_type": "indirect", "valence_top_at": "near k = (0.49, 0, −0.31)", "conduction_bottom_at": "Γ", "least_direct_gap_eV": 3.23, "least_direct_gap_at": "Γ", "band_gap_with_spin_orbit_eV": 3.17, "least_direct_gap_with_spin_orbit_eV": 3.23}, "structure": {"cell": {"a": 6.746, "b": 6.8, "c": 8.117, "beta": 108.02}, "sites": [["Na", "2e", 0.2165, 0.25, 0.049], ["Sr", "2e", 0.256, 0.25, 0.5612], ["Ta", "2e", 0.7624, 0.25, 0.1876], ["S", "2e", 0.5677, 0.25, 0.3721], ["S", "2e", 0.5778, 0.25, 0.905], ["S", "4f", 0.0098, 0.0056, 0.7462]], "relaxed_in": "r²SCAN+rVV10", "starting_structure": "a calculated one from the Alexandria database"}, "ground_state": {"method": "r²SCAN+rVV10", "program": "dft", "energy_above_hull_meV_per_atom": 24, "band_gap_eV": 2.56, "band_gap_with_spin_orbit_eV": 2.55, "magnetic_order": "none"}, "run_times": {"this_property": ["HSE06 single point with band energies, 2 runs (14 atoms): 10 s (24 k-points, bands at 7 k-points) and 11 s (12 k-points, bands at 1 k-point) on 16 vCPUs.", "HSE06+SOC single point with band energies (14 atoms, 12 k-points, bands at 1 k-point): 66 s on 16 vCPUs (Intel Xeon).", "Together these used 23 vCPU-minutes."]}}